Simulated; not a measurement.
{"material": "amorphous Zr₀.₉La₀.₁O₁.₉₅ on SiGe", "family": "amorphous insulators on silicon, germanium and other cubic channels", "design": {"channel": "SiGe", "host": "Zr", "guest": "La", "share": 0.1, "nitrogen": 0}, "what": "one cell of amorphous Zr₀.₉La₀.₁O₁.₉₅", "formula": "La4Zr31O68", "method": "Quenched from the melt with the learned potential PET-MAD, which also gave the vibrations, and relaxed with its cell in r²SCAN (our DFT code). The gap with vibrations is from one snapshot, so its difference from the gap at rest is noisy. A gap is at Γ. It passes over one filled level for every 20 anions, and up to as many empty ones that are spread over fewer than ten atoms. The optical permittivity is from r²SCAN in VASP.", "check_against_measurements": {"summary": "This method failed its check, against internal photoemission from one group on 12 channels and photoemission from seven groups on silicon. Between channels, a change in the insulator's conduction edge over the channel's valence edge was 0.68 eV off (root mean square), where 0.5 was allowed and predicting no change gives 0.70. A change of insulator was 0.69 eV off for electrons, against 0.64, and 0.87 for holes, against 0.92. Without silica, both were about twice as far off as predicting no change. Against internal photoemission, the conduction edges of insulators other than silica lay 0.5 eV too low on silicon, on average, and 0.5 eV too high on germanium. Barriers for holes were 0.7 eV too high on average, and Al₂O₃'s and HfO₂'s on silicon 0.9 to 2.3 eV too high. Nine of the alloy channels weren't compared, SiGe among them. The channel's gap, which the barrier for electrons subtracts, is unchecked, as are the density, the permittivity and the bonds.", "properties": {}}, "caveats": ["By our own rule, a cell is partly crystallised if its cations' strongest Bragg peak is over half a perfect crystal's. Glassy ones have 0.15 to 0.4 of it, and some lie between.", "The hybrid's gaps of these glasses can miss those of real films by about 2 eV either way. Silica's is 9.9 eV against a measured 8.9 (Afanas'ev and Stesmans, 2000)."], "quench_ps": 14.4, "partly_crystallised": false, "density_g_cm3": 5.363, "optical_permittivity_zz": 4.538, "gap_ev": {"r2scan": 4.022, "hse06": 5.098, "dielectric_dependent_pbe0": 5.583, "dielectric_dependent_pbe0_with_vibrations": 5.286}, "cations": {"La": {"anions_around": 7.25, "median_bond_angstrom": 2.494}, "Zr": {"anions_around": 6.355, "median_bond_angstrom": 2.127}}, "largest_force_left_ev_angstrom": 0.034, "structure_from_learned_potential": {"lattice_angstrom": [[11.139, 0.0, 0.0], [0.0, 11.139, 0.0], [0.0, 0.0, 11.139]], "sites_fractional": [["La", 0.9143, 0.54, 0.7715], ["Zr", 0.1542, 0.6668, 0.6572], ["O", 0.7505, 0.2543, 0.0161], ["O", 0.7825, 0.8853, 0.7796], ["O", 0.1339, 0.5814, 0.8239], ["O", 0.5464, 0.7258, 0.5073], ["O", 0.3417, 0.076, 0.6187], ["Zr", 0.9266, 0.9391, 0.1982], ["O", 0.9595, 0.2999, 0.5204], ["O", 0.9767, 0.4954, 0.3307], ["La", 0.594, 0.4622, 0.2691], ["O", 0.4608, 0.154, 0.4223], ["Zr", 0.3992, 0.6853, 0.1772], ["O", 0.1275, 0.4172, 0.1559], ["Zr", 0.571, 0.2239, 0.9686], ["Zr", 0.282, 0.9532, 0.1649], ["Zr", 0.1926, 0.9738, 0.6673], ["O", 0.776, 0.7896, 0.5514], ["O", 0.9844, 0.6233, 0.0887], ["O", 0.5659, 0.4014, 0.8685], ["Zr", 0.8984, 0.8949, 0.6393], ["O", 0.4618, 0.8913, 0.8078], ["Zr", 0.0781, 0.0019, 0.9379], ["O", 0.7914, 0.4968, 0.6102], ["O", 0.4436, 0.9856, 0.2488], ["Zr", 0.6004, 0.9153, 0.1755], ["O", 0.4739, 0.6341, 0.8557], ["O", 0.5057, 0.5577, 0.1034], ["O", 0.767, 0.016, 0.1272], ["O", 0.556, 0.0828, 0.0809], ["O", 0.2486, 0.34, 0.4992], ["La", 0.6164, 0.7747, 0.7047], ["O", 0.0852, 0.02, 0.1432], ["Zr", 0.3421, 0.7915, 0.9055], ["O", 0.9511, 0.268, 0.1294], ["Zr", 0.3758, 0.6939, 0.4807], ["Zr", 0.9794, 0.1269, 0.4647], ["O", 0.7905, 0.3693, 0.2666], ["O", 0.2762, 0.8405, 0.5471], ["O", 0.7188, 0.3041, 0.4891], ["O", 0.6392, 0.0872, 0.8553], ["Zr", 0.611, 0.5482, 0.9598], ["Zr", 0.4898, 0.061, 0.7264], ["O", 0.3094, 0.2707, 0.28], ["O", 0.4257, 0.1935, 0.8577], ["O", 0.5531, 0.7475, 0.2587], ["Zr", 0.7834, 0.1953, 0.1902], ["O", 0.0653, 0.2833, 0.7903], ["O", 0.4262, 0.8391, 0.0748], ["O", 0.3027, 0.1263, 0.1102], ["O", 0.7485, 0.541, 0.0991], ["O", 0.6634, 0.9406, 0.3582], ["Zr", 0.1481, 0.222, 0.171], ["O", 0.9895, 0.7333, 0.6656], ["Zr", 0.8266, 0.7129, 0.0556], ["Zr", 0.1529, 0.5262, 0.9948], ["O", 0.6428, 0.1748, 0.2998], ["O", 0.9068, 0.0841, 0.9265], ["O", 0.2733, 0.7868, 0.2712], ["Zr", 0.4616, 0.1705, 0.2297], ["O", 0.3864, 0.5752, 0.3372], ["O", 0.067, 0.5032, 0.6085], ["Zr", 0.6962, 0.7589, 0.3927], ["O", 0.8951, 0.0908, 0.3031], ["O", 0.2146, 0.8892, 0.0002], ["O", 0.2835, 0.3532, 0.7251], ["O", 0.0992, 0.2109, 0.3431], ["O", 0.2249, 0.8067, 0.768], ["Zr", 0.9255, 0.2665, 0.9243], ["Zr", 0.6427, 0.0986, 0.4793], ["Zr", 0.2809, 0.1673, 0.4474], ["O", 0.7884, 0.7889, 0.2159], ["O", 0.0274, 0.9597, 0.7634], ["O", 0.9947, 0.8327, 0.3195], ["O", 0.8147, 0.3394, 0.7915], ["O", 0.9759, 0.4386, 0.9639], ["O", 0.0502, 0.9446, 0.5295], ["O", 0.9271, 0.8685, 0.0174], ["O", 0.1765, 0.6624, 0.461], ["O", 0.28, 0.6517, 0.0339], ["O", 0.5839, 0.9673, 0.6018], ["Zr", 0.1159, 0.3321, 0.6264], ["Zr", 0.9258, 0.4556, 0.1593], ["La", 0.1853, 0.4703, 0.357], ["Zr", 0.2476, 0.2427, 0.8701], ["O", 0.537, 0.4585, 0.6389], ["O", 0.2743, 0.3991, 0.9582], ["O", 0.828, 0.0563, 0.5473], ["O", 0.2209, 0.0591, 0.8286], ["O", 0.672, 0.8323, 0.012], ["O", 0.5892, 0.1931, 0.6407], ["Zr", 0.7574, 0.9782, 0.9338], ["Zr", 0.4123, 0.4775, 0.7542], ["O", 0.1325, 0.1446, 0.5761], ["O", 0.2233, 0.0075, 0.3492], ["Zr", 0.843, 0.438, 0.4462], ["O", 0.5295, 0.3117, 0.1269], ["Zr", 0.681, 0.3498, 0.6619], ["Zr", 0.1493, 0.8436, 0.4004], ["O", 0.3406, 0.6045, 0.6347], ["O", 0.7285, 0.5753, 0.3798], ["O", 0.1081, 0.1893, 0.985], ["O", 0.7493, 0.6396, 0.8813]]}, "structure_after_r2scan": {"lattice_angstrom": [[10.976, 0.099, -0.139], [0.099, 11.211, 0.191], [-0.139, 0.191, 11.256]], "sites_fractional": [["La", 0.9094, 0.5432, 0.7705], ["Zr", 0.1548, 0.6641, 0.6569], ["O", 0.7485, 0.2559, 0.0136], ["O", 0.7803, 0.8914, 0.7777], ["O", 0.1378, 0.5756, 0.8191], ["O", 0.5507, 0.7175, 0.5121], ["O", 0.3414, 0.0745, 0.6193], ["Zr", 0.9257, 0.9381, 0.1974], ["O", 0.9448, 0.2936, 0.5171], ["O", 0.9829, 0.4954, 0.3217], ["La", 0.5928, 0.4448, 0.2895], ["O", 0.4587, 0.1398, 0.4202], ["Zr", 0.4023, 0.6848, 0.1837], ["O", 0.1343, 0.4128, 0.1488], ["Zr", 0.5667, 0.2281, 0.9715], ["Zr", 0.2832, 0.9516, 0.1645], ["Zr", 0.1944, 0.9709, 0.6698], ["O", 0.7763, 0.7891, 0.5556], ["O", 0.9932, 0.6225, 0.0806], ["O", 0.5502, 0.4096, 0.8983], ["Zr", 0.8985, 0.8942, 0.6405], ["O", 0.4626, 0.9006, 0.8115], ["Zr", 0.0785, 0.005, 0.936], ["O", 0.7949, 0.5007, 0.6073], ["O", 0.4468, 0.9808, 0.2482], ["Zr", 0.6031, 0.9116, 0.169], ["O", 0.4699, 0.6415, 0.8631], ["O", 0.5125, 0.5599, 0.1178], ["O", 0.7678, 0.0199, 0.121], ["O", 0.5514, 0.0836, 0.0828], ["O", 0.2437, 0.3367, 0.4965], ["La", 0.6148, 0.7734, 0.711], ["O", 0.0864, 0.0176, 0.1416], ["Zr", 0.3481, 0.7952, 0.9077], ["O", 0.9513, 0.2666, 0.1259], ["Zr", 0.3772, 0.6834, 0.4903], ["Zr", 0.9774, 0.1244, 0.461], ["O", 0.7974, 0.3666, 0.2631], ["O", 0.2759, 0.8315, 0.5532], ["O", 0.6935, 0.3535, 0.4688], ["O", 0.6377, 0.0958, 0.858], ["Zr", 0.6087, 0.5545, 0.9705], ["Zr", 0.4962, 0.0689, 0.7258], ["O", 0.3099, 0.2699, 0.2813], ["O", 0.4256, 0.2021, 0.8485], ["O", 0.5535, 0.752, 0.2643], ["Zr", 0.7803, 0.1983, 0.1904], ["O", 0.0596, 0.2852, 0.7851], ["O", 0.4302, 0.8378, 0.0783], ["O", 0.3024, 0.1281, 0.1132], ["O", 0.7601, 0.5452, 0.0964], ["O", 0.6698, 0.9349, 0.3548], ["Zr", 0.1455, 0.2197, 0.1713], ["O", 0.9897, 0.7329, 0.6705], ["Zr", 0.8309, 0.7154, 0.0528], ["Zr", 0.156, 0.5278, 0.9934], ["O", 0.6469, 0.1716, 0.3076], ["O", 0.9065, 0.089, 0.9162], ["O", 0.2699, 0.7885, 0.2692], ["Zr", 0.4607, 0.1653, 0.2315], ["O", 0.3911, 0.5735, 0.3441], ["O", 0.0578, 0.5028, 0.6002], ["Zr", 0.6962, 0.7551, 0.397], ["O", 0.8967, 0.0877, 0.2984], ["O", 0.2183, 0.8932, 0.9996], ["O", 0.2745, 0.3543, 0.72], ["O", 0.0975, 0.2104, 0.3426], ["O", 0.2266, 0.8029, 0.7706], ["Zr", 0.9208, 0.2698, 0.9226], ["Zr", 0.638, 0.0745, 0.475], ["Zr", 0.2778, 0.1647, 0.4475], ["O", 0.79, 0.791, 0.2084], ["O", 0.0289, 0.9578, 0.7635], ["O", 0.9918, 0.8353, 0.328], ["O", 0.8064, 0.3428, 0.7896], ["O", 0.9768, 0.4389, 0.9598], ["O", 0.0522, 0.9438, 0.5314], ["O", 0.9292, 0.8724, 0.0159], ["O", 0.1805, 0.6597, 0.4614], ["O", 0.2804, 0.6513, 0.038], ["O", 0.5758, 0.9596, 0.6037], ["Zr", 0.108, 0.3313, 0.6204], ["Zr", 0.9275, 0.4541, 0.1534], ["La", 0.1923, 0.4692, 0.3497], ["Zr", 0.2411, 0.2435, 0.8655], ["O", 0.5314, 0.4453, 0.6677], ["O", 0.2851, 0.4044, 0.9433], ["O", 0.8256, 0.0526, 0.5404], ["O", 0.2191, 0.0636, 0.826], ["O", 0.6724, 0.8359, 0.0068], ["O", 0.6049, 0.1858, 0.6265], ["Zr", 0.7607, 0.9803, 0.93], ["Zr", 0.3997, 0.4705, 0.7784], ["O", 0.129, 0.1444, 0.575], ["O", 0.225, 0.0072, 0.3516], ["Zr", 0.8509, 0.4507, 0.4449], ["O", 0.5377, 0.3063, 0.136], ["Zr", 0.6808, 0.3516, 0.6476], ["Zr", 0.1533, 0.8447, 0.4021], ["O", 0.3428, 0.5997, 0.6448], ["O", 0.736, 0.5807, 0.3691], ["O", 0.1079, 0.1915, 0.9838], ["O", 0.7462, 0.643, 0.8797]]}, "run_times": ["r²SCAN and HSE06 on the channel's crystal in our DFT code (8 atoms): 40 s on 16 vCPUs (AMD EPYC).", "melt, quench and vibrations of the glass with PET-MAD, 6 runs (103 atoms): 1,222 to 3,414 s each on 4 vCPUs (AMD EPYC, Intel Xeon).", "r²SCAN relaxation of the glass in our DFT code, 6 runs (103 atoms): 112 to 885 s each on 16 vCPUs (AMD EPYC, Intel Xeon).", "levels of the glass in our DFT code, once with HSE06 and twice with dielectric-dependent PBE0, 6 runs (103 atoms): 249 to 346 s each on 16 vCPUs (AMD EPYC, Intel Xeon).", "melt and quench of the insulator on the channel with PET-MAD, 10 runs (219 atoms): 599 to 1,039 s each on 16 vCPUs (AMD EPYC, Intel Xeon).", "r²SCAN relaxation of the stack in our DFT code, 10 runs (219 atoms): 155 to 654 s each on 16 vCPUs (Intel Xeon)."]}